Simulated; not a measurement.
{"formula": "SbAsSe3", "space_group": "Pnma", "property": "large polarons", "method": {"name": "r²SCAN+rVV10, by Fröhlich's model and Feynman's solution of it, from the band masses, the Born charges and the vibrations at Γ, with the response to a field in r²SCAN", "program": "dft", "known_error": "In our tests on six simple semiconductors and halides, the electrons' coupling lay within 20% of the value that follows from measurements in five (listed by Devreese, arXiv:cond-mat/0004497) and was half of it in CuCl (whose measured phonon we took from memory), and holes, edges of d or f bands and compounds of Pb, Bi or Po weren't tested."}, "notes": ["Spin–orbit coupling is left out. Where the edge is made of the p, d or f levels of Sb or As or Se, it can change a mass severalfold, and the other values change with the mass.", "Masses are in electron masses, at the polar phonons' energy from each band edge, and α is the Fröhlich coupling. The model leaves out short-range forces, which can trap a carrier whatever its α.", "Here k is in the reciprocal vectors of the cell that is given.", "The remaining notes are on the crystal's structure and ground state.", "Without spin–orbit coupling, a narrow gap in r²SCAN+rVV10 of a compound of Sb, Te, Hg or Tl can be too wide as well as too narrow."], "caution": "Some of these results are doubtful; see the notes after them.", "values": {"electron_frohlich_coupling": 0.509, "electron_polaron_binding_meV": 10, "electron_polaron_mass_m_e": 0.18, "hole_frohlich_coupling": null, "hole_polaron_binding_meV": null, "hole_polaron_mass_m_e": null, "mean_longitudinal_polar_phonon_meV": 20}, "structure": {"cell": {"a": 9.62, "b": 3.873, "c": 13.865}, "sites": [["Sb", "4c", 0.0292, 0.25, 0.1361], ["As", "4c", 0.147, 0.25, 0.5549], ["Se", "4c", 0.1656, 0.25, 0.9725], ["Se", "4c", 0.2992, 0.25, 0.71], ["Se", "4c", 0.5021, 0.25, 0.1199]], "relaxed_in": "r²SCAN+rVV10", "starting_structure": "a calculated one from the Alexandria database"}, "ground_state": {"method": "r²SCAN+rVV10", "program": "dft", "energy_above_hull_meV_per_atom": 14, "magnetic_order": "none"}, "notes_on_the_results": {"notes": ["ε∞ is 18.00 and ε₀ is 88.3, and 1/ε∞ − 1/ε₀, as a mean over directions, is 0.0430. The longitudinal polar modes that screen most lie between 14 and 27 meV.", "Electrons, at a point near k = (0.45, 0, 0): the conductivity mass is 0.17, and α uses ⟨√m⟩² = 0.19. Summed over the polar modes, α is 0.51, and with a mean phonon of 20 meV the length √(ħ/2mω) is 31.7 Å. The polaron is bound by 10.0 meV, and its mass is 0.18. With the band's anisotropy, the coupling is taken to add to the polaron's mass as α = 0.58 would in a round band. By direction and band, the masses run from about 0.089 to 0.50 or more, so one mass stands for them only roughly.", "Holes, at a point near k = (0.29, 0, 0): the conductivity mass is 0.61, and α uses ⟨√m⟩² = 0.68. Summed over the polar modes, α is 0.91, and with a mean phonon of 21 meV the length √(ħ/2mω) is 16.5 Å. The polaron is bound by 19.0 meV, and its mass is 0.75. With the band's anisotropy, the coupling is taken to add to the polaron's mass as α = 1.12 would in a round band. By direction and band, the masses run from about 0.36 to 1.7 or more, so one mass stands for them only roughly. None of these numbers for the holes counts as a value, since in r²SCAN+rVV10 another valley, or a flat stretch of the band, lies within 0.05 eV of their edge, and the model leaves that out.", "With so narrow a calculated gap, ε∞ and a light band's mass can be far off, and the polarons' values with them."]}, "run_times": {"this_property": ["r²SCAN+rVV10 finite-difference Γ-point phonons with their ground state (20 atoms, 72 k-points): 22 min on 16 vCPUs (AMD EPYC).", "r²SCAN DFPT permittivity and Born charges with their ground state (20 atoms, 72 k-points, 144-point k-mesh for the field's response in a reduced basis): 25 min on 16 vCPUs (AMD EPYC).", "r²SCAN DFPT permittivity and Born charges with their ground state (20 atoms, 312 k-points, 2,080-point k-mesh for the field's response in a reduced basis): 65 min on 32 vCPUs (Intel Xeon).", "r²SCAN+rVV10 single point with band energies, 5 runs (20 atoms, 48 k-points): from 10 s (bands at 14 k-points) to 44 s (bands at 197 k-points) on 16 vCPUs (AMD EPYC), summing to 1.8 min.", "r²SCAN+rVV10 single point with band energies (20 atoms, 48 k-points, bands at 1 k-point): 59 s on 4 vCPUs (AMD EPYC).", "Together these used 48 vCPU-hours."]}}